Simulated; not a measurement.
{"formula": "ScCoGa4", "space_group": "Cmcm", "property": "electric field gradients and quadrupole couplings", "method": {"name": "r²SCAN", "program": "dft", "known_error": "In our tests on 74 crystals, 83 quadrupole couplings of various elements lay typically 10% from the measured ones, and within 25% four times in five, though small ones can be far off."}, "notes": ["The gradients are for atoms at rest. Vzz is the tensor's principal value of largest size. A coupling is the size of eQVzz/h, for the isotope's tabulated quadrupole moment Q (Stone, IAEA, INDC(NDS)-0833, 2021). A site's number counts its element's sites in the structure's order.", "The remaining notes are on the crystal's structure and ground state.", "r²SCAN puts the magnetic metals Cr, Fe and Co too low in energy beside many of their compounds, so one that has been made can seem unstable, most of all where that element is among its competing phases."], "caution": "Some of these results are doubtful; see the notes after them.", "values": {"sites": {"Sc": {"Vzz_1e21_V_per_m2": 2.36, "asymmetry": 0.23, "isotope": "45Sc", "quadrupole_coupling_size_MHz": 12.6, "highest_NQR_line_MHz": 2.68}, "Co": {"Vzz_1e21_V_per_m2": 2.74, "asymmetry": 0.35, "isotope": "59Co", "quadrupole_coupling_size_MHz": 27.9, "highest_NQR_line_MHz": 5.89}, "Ga1": {"Vzz_1e21_V_per_m2": 5.21, "asymmetry": 0.89, "Vzz_axis": "at 50° to its shortest bond (to Ga)", "isotope": "69Ga", "quadrupole_coupling_size_MHz": 21.5, "highest_NQR_line_MHz": 12.1}, "Ga2": {"Vzz_1e21_V_per_m2": -12.3, "asymmetry": 0.04, "Vzz_axis": "along b (towards a neighbouring Co)", "isotope": "69Ga", "quadrupole_coupling_size_MHz": 50.9, "highest_NQR_line_MHz": 25.5}, "Ga3": {"Vzz_1e21_V_per_m2": 6.53, "asymmetry": 0.48, "Vzz_axis": "along b", "isotope": "69Ga", "quadrupole_coupling_size_MHz": 27.0, "highest_NQR_line_MHz": 14.0}}}, "structure": {"cell": {"a": 3.982, "b": 14.829, "c": 6.371}, "sites": [["Sc", "4c", 0, 0.3743, 0.25], ["Co", "4c", 0, 0.7226, 0.25], ["Ga", "4a", 0, 0, 0], ["Ga", "4c", 0, 0.5669, 0.25], ["Ga", "8f", 0, 0.1844, 0.0478]], "relaxed_in": "r²SCAN", "starting_structure": "a calculated one from the Alexandria database"}, "ground_state": {"method": "r²SCAN", "program": "dft", "energy_above_hull_meV_per_atom": 56, "magnetic_order": "none"}, "notes_on_the_results": {"notes": ["By Löwdin's projections, Ga1's p orbital along the axis of Vzz holds 0.62 electrons, and the two across it 0.75 each on average; Ga2's p orbital along the axis of Vzz holds 0.86 electrons, and the two across it 0.64 each on average; Ga3's p orbital along the axis of Vzz holds 0.70 electrons, and the two across it 0.82 each on average. These counts move charge from anions to cations, so they compare only between sites with like neighbours, and to about 0.03 electron. In our tests such counts followed large changes of a gradient, but not always those of about 10%.", "At Sc and Co, a coarser mesh of k-points may change the gradient by up to a quarter, or by 0.04 × 10²¹ V/m² where it is small.", "Where the asymmetry is near 1, Vzz's sign and axis say little."]}, "run_times": {"this_property": ["r²SCAN single point with electric field gradients, 2 runs (12 atoms): 11 s (480 k-points) and 13 s (1,080 k-points) on 16 vCPUs (AMD EPYC).", "r²SCAN single point (12 atoms, 480 k-points): 15 s on 16 vCPUs (AMD EPYC).", "Together these used 10 vCPU-minutes."]}}